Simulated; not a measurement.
{"formula": "K3YIn2O6", "space_group": "C2/m", "property": "electric field gradients and quadrupole couplings", "method": {"name": "r²SCAN", "program": "dft", "known_error": "In our tests on 74 crystals, 83 quadrupole couplings of various elements lay typically 10% from the measured ones, and within 25% four times in five, though small ones can be far off."}, "notes": ["The gradients are for atoms at rest. Vzz is the tensor's principal value of largest size. A coupling is the size of eQVzz/h, for the isotope's tabulated quadrupole moment Q (Stone, IAEA, INDC(NDS)-0833, 2021). A site's number counts its element's sites in the structure's order.", "Spin–orbit coupling is left out, which can move the gradients at and beside In. In our tests it moved some heavy elements' by next to nothing, and Bi's in Bi₂Se₃ by over half.", "The remaining notes are on the crystal's structure and ground state.", "The gap in r²SCAN is typically 20 to 30% too narrow, by our tests."], "values": {"sites": {"K1": {"Vzz_1e21_V_per_m2": -4.94, "asymmetry": 0.0, "isotope": "39K", "quadrupole_coupling_size_MHz": 7.21, "highest_NQR_line_MHz": 3.61}, "K2": {"Vzz_1e21_V_per_m2": -4.85, "asymmetry": 0.01, "isotope": "39K", "quadrupole_coupling_size_MHz": 7.07, "highest_NQR_line_MHz": 3.53}, "Y": {"Vzz_1e21_V_per_m2": 8.92, "asymmetry": 0.02}, "In": {"Vzz_1e21_V_per_m2": 5.11, "asymmetry": 0.02, "Vzz_axis": "at 59° to its shortest bond (to O)", "isotope": "115In", "quadrupole_coupling_size_MHz": 95.4, "highest_NQR_line_MHz": 15.9}, "O1": {"Vzz_1e21_V_per_m2": -4.81, "asymmetry": 0.57, "isotope": "17O", "quadrupole_coupling_size_MHz": 2.98, "highest_NQR_line_MHz": 0.846}, "O2": {"Vzz_1e21_V_per_m2": -4.8, "asymmetry": 0.58, "isotope": "17O", "quadrupole_coupling_size_MHz": 2.97, "highest_NQR_line_MHz": 0.842}}}, "structure": {"cell": {"a": 5.805, "b": 10.055, "c": 6.46, "beta": 107.4}, "sites": [["K", "2a", 0, 0, 0], ["K", "4g", 0, 0.331, 0], ["Y", "2d", 0, 0.5, 0.5], ["In", "4h", 0, 0.1666, 0.5], ["O", "4i", 0.2214, 0, 0.688], ["O", "8j", 0.233, 0.3295, 0.6874]], "relaxed_in": "r²SCAN", "starting_structure": "a calculated one from the Alexandria database"}, "ground_state": {"method": "r²SCAN", "program": "dft", "energy_above_hull_meV_per_atom": 23, "magnetic_order": "none"}, "notes_on_the_results": {"notes": ["By Löwdin's projections, In's p orbital along the axis of Vzz holds 0.44 electrons, and the two across it 0.42 each on average. These counts move charge from anions to cations, so they compare only between sites with like neighbours, and to about 0.03 electron. In our tests an imbalance of under 0.2 electron followed the gradient poorly."]}, "run_times": {"this_property": ["r²SCAN single point with electric field gradients (12 atoms, 245 k-points): 22 s on 4 vCPUs (Intel Xeon).", "r²SCAN single point (12 atoms, 245 k-points): 24 s on 4 vCPUs (Intel Xeon).", "Together these used 3.1 vCPU-minutes."]}}